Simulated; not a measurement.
{"formula": "Sr6ScGa(BO3)6", "space_group": "R-3", "property": "Raman spectrum", "method": {"name": "harmonic modes at Γ, from force constants, Born charges and Raman tensors by perturbation theory in r²SCAN, with Placzek's formula for a powder's areas at 532 nm and 300 K, off resonance", "program": "The DFT code, with our own scripts for the modes, their symmetries and their areas", "known_error": "In our tests on 40 insulators, half of 110 measured Raman lines were met within 1.4%, and nine in ten within 7%; the line of largest area was the one that is measured strongest in 8 of 10 crystals (whose spectra we took from memory), and no efficiency was set against a measured one."}, "notes": ["Strongest means of largest area. Widths aren't calculated, and a narrow line may stand taller.", "Only a few kinds of bond are examined in naming a mode's motion, so it may also stretch others.", "The remaining notes are on the crystal's structure and ground state.", "The gap in r²SCAN is typically 20 to 30% too narrow, by our tests."], "caution": "Some of these results are doubtful; see the notes after them.", "values": {"lines_allowed_by_symmetry": 30, "strongest_line_cm-1": 335, "strongest_line_percent_of_area": 18, "strongest_line_efficiency_1e-9_per_cm_per_sr": 21, "total_efficiency_1e-9_per_cm_per_sr": 110, "lines": [{"frequency_cm-1": 103, "symmetry": "Ag", "area_percent_of_strongest": 2, "kinetic_energy_and_motion": "Sr 95%"}, {"frequency_cm-1": 108, "symmetry": "Eg", "area_percent_of_strongest": 6, "kinetic_energy_and_motion": "Sr 96%"}, {"frequency_cm-1": 122, "symmetry": "Ag", "area_percent_of_strongest": "<1", "kinetic_energy_and_motion": "Sr 86%"}, {"frequency_cm-1": 137, "symmetry": "Eg", "area_percent_of_strongest": 4, "kinetic_energy_and_motion": "Sr 92%"}, {"frequency_cm-1": 155, "symmetry": "Ag", "area_percent_of_strongest": 7, "kinetic_energy_and_motion": "Sr 89%"}, {"frequency_cm-1": 162, "symmetry": "Ag", "area_percent_of_strongest": 19, "kinetic_energy_and_motion": "O 81%"}, {"frequency_cm-1": 173, "symmetry": "Eg", "area_percent_of_strongest": 9, "kinetic_energy_and_motion": "Sr 92%"}, {"frequency_cm-1": 207, "symmetry": "Eg", "area_percent_of_strongest": 2, "kinetic_energy_and_motion": "O 83%; shifts BO₃ groups"}, {"frequency_cm-1": 211, "symmetry": "Ag", "area_percent_of_strongest": 2, "kinetic_energy_and_motion": "O 85%"}, {"frequency_cm-1": 221, "symmetry": "Eg", "area_percent_of_strongest": 35, "kinetic_energy_and_motion": "O 87%"}, {"frequency_cm-1": 244, "symmetry": "Eg", "area_percent_of_strongest": 42, "kinetic_energy_and_motion": "O 87%"}, {"frequency_cm-1": 250, "symmetry": "Ag", "area_percent_of_strongest": 4, "kinetic_energy_and_motion": "O 86%"}, {"frequency_cm-1": 266, "symmetry": "Eg", "area_percent_of_strongest": 10, "kinetic_energy_and_motion": "O 88%"}, {"frequency_cm-1": 296, "symmetry": "Ag", "area_percent_of_strongest": 21, "kinetic_energy_and_motion": "O 83%; shifts BO₃ groups"}, {"frequency_cm-1": 309, "symmetry": "Eg", "area_percent_of_strongest": 12, "kinetic_energy_and_motion": "O 86%; shifts BO₃ groups"}, {"frequency_cm-1": 335, "symmetry": "Eg", "area_percent_of_strongest": 100, "kinetic_energy_and_motion": "O 95%; turns BO₃ groups"}, {"frequency_cm-1": 349, "symmetry": "Ag", "area_percent_of_strongest": 72, "kinetic_energy_and_motion": "O 89%"}, {"frequency_cm-1": 446, "symmetry": "Ag", "area_percent_of_strongest": 21, "kinetic_energy_and_motion": "O 89%; turns BO₃ groups"}, {"frequency_cm-1": 580, "symmetry": "Eg", "area_percent_of_strongest": 7, "kinetic_energy_and_motion": "O 91%; bends BO₃ groups"}, {"frequency_cm-1": 594, "symmetry": "Ag", "area_percent_of_strongest": 2, "kinetic_energy_and_motion": "O 92%; bends BO₃ groups"}, {"frequency_cm-1": 609, "symmetry": "Eg", "area_percent_of_strongest": 1, "kinetic_energy_and_motion": "O 91%; bends BO₃ groups"}, {"frequency_cm-1": 612, "symmetry": "Ag", "area_percent_of_strongest": 28, "kinetic_energy_and_motion": "O 87%; bends BO₃ groups"}, {"frequency_cm-1": 759, "symmetry": "Eg", "area_percent_of_strongest": 10, "kinetic_energy_and_motion": "B 76%, O 24%; bends BO₃ groups"}, {"frequency_cm-1": 765, "symmetry": "Ag", "area_percent_of_strongest": 8, "kinetic_energy_and_motion": "B 74%, O 26%; bends BO₃ groups"}, {"frequency_cm-1": 930, "symmetry": "Eg", "area_percent_of_strongest": 4, "kinetic_energy_and_motion": "O 99%; stretches B–O symmetrically"}, {"frequency_cm-1": 945, "symmetry": "Ag", "area_percent_of_strongest": 68, "kinetic_energy_and_motion": "O 99%; stretches B–O symmetrically"}, {"frequency_cm-1": 1197, "symmetry": "Eg", "area_percent_of_strongest": 20, "kinetic_energy_and_motion": "B 76%, O 24%; stretches B–O antisymmetrically"}, {"frequency_cm-1": 1284, "symmetry": "Eg", "area_percent_of_strongest": 17, "kinetic_energy_and_motion": "B 73%, O 27%; stretches B–O antisymmetrically"}, {"frequency_cm-1": 1296, "symmetry": "Ag", "area_percent_of_strongest": 7, "kinetic_energy_and_motion": "B 73%, O 27%; stretches B–O antisymmetrically"}, {"frequency_cm-1": 1320, "symmetry": "Ag", "area_percent_of_strongest": 7, "kinetic_energy_and_motion": "B 69%, O 31%; stretches B–O antisymmetrically"}], "optical_modes_by_where_symmetry_allows_them": {"Raman": "15Ag + 15Eg", "infrared": "16Au + 16Eu"}, "mean_electronic_permittivity": 3.12}, "structure": {"cell": {"a": 12.069, "c": 9.051}, "sites": [["Sr", "18f", 0.0404, 0.4721, 0.3053], ["Sc", "3a", 0, 0, 0], ["Ga", "3b", 0, 0, 0.5], ["B", "18f", 0.0559, 0.1883, 0.2367], ["O", "18f", 0.0091, 0.264, 0.188], ["O", "18f", 0.0292, 0.8766, 0.1428], ["O", "18f", 0.0463, 0.157, 0.3853]], "relaxed_in": "r²SCAN", "starting_structure": "a calculated one from the Materials Cloud three-dimensional crystals database, as copied in the data set Massive Atomic Diversity"}, "ground_state": {"method": "r²SCAN", "program": "dft", "energy_above_hull_meV_per_atom": 0, "magnetic_order": "none"}, "notes_on_the_results": {"notes": ["The line at 349 cm⁻¹ is 72% as strong as the strongest, so the calculation's error could make them change places.", "For the three strongest lines, the sites with at least 15% of the kinetic energy are: O2 (84%) in the Eg line at 335 cm⁻¹; O3 (53%) and O1 (32%) in the Ag line at 349 cm⁻¹; O3 (40%), O2 (32%) and O1 (28%) in the Ag line at 945 cm⁻¹. An element's sites are numbered in the structure's order.", "A separate calculation of its harmonic spectrum, by frozen waves, found no imaginary mode at its own wavevectors."]}, "run_times": {"this_property": ["r²SCAN DFPT Γ-point phonons, permittivity and Born charges with their ground state (32 atoms, 3×3×3 k-mesh, further k-points of its own for the field's response): 61 s on 16 vCPUs (AMD EPYC).", "r²SCAN DFPT Raman tensors and χ⁽²⁾ with their ground state (32 atoms, 2×2×2 k-mesh, 3×3×3 k-mesh for the density and further k-points of its own for the field's response): 82 s on 16 vCPUs (AMD EPYC).", "Together these used 38 vCPU-minutes."]}}